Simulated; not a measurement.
{"formula": "BiMgCrO5", "space_group": "P2_1/c", "property": "magnetic ground state among collinear orders", "method": {"name": "r²SCAN+U (U = 1 eV on Cr)", "program": "dft", "known_error": "On oxides and halides with a U in our tests, it told rightly whether a magnet has a net moment or is an antiferromagnet in 158 of 184, missed measured ordered moments by 0.3 μB on average, and gave an order to 10 of 11 that really have none. Its competing phases and elements may have used any of our builds. Put on one zero, their energies agreed within 0.13 meV per atom in nine of ten, but about one magnetic run in fifty ended in another state."}, "notes": ["The moments are spins alone, and a site's is that within a sphere whose radius is about 0.4 of its atom's shortest bond.", "The values with spin–orbit coupling rest on a further run, with no atom moved and the spins started along c. All the others leave it out."], "caution": "Some of these results are doubtful; see the notes after them.", "values": {"magnetic_order": "ferromagnetic", "kind_of_order_is_decided_in_this_method": true, "net_moment_μB_per_formula_unit": 1.0, "magnetisation_T": 0.11, "site_moments_μB": {"Cr": 0.79}, "with_spin_orbit": {"sizes_of_spin_moments_μB": {"Cr": 0.79}, "net_spin_moment_μB_per_formula_unit": 0.99}, "without_it_on_the_same_k_points": {"sizes_of_spin_moments_μB": {"Cr": 0.8}, "net_spin_moment_μB_per_formula_unit": 1.0}, "list_of_orders": [{"order": "parallel spins", "energy_meV_per_magnetic_atom": 0}, {"order": "spins opposed in none of the Cr–Cr pairs at 4.10 Å, none at 4.55 Å and all at 4.66 Å", "energy_meV_per_magnetic_atom": 2.0}, {"order": "spins opposed in all of the Cr–Cr pairs at 4.10 Å, all at 4.55 Å and all at 4.66 Å", "energy_meV_per_magnetic_atom": 4.5}, {"order": "spins opposed in all of the Cr–Cr pairs at 4.10 Å, all at 4.55 Å and none at 4.66 Å", "energy_meV_per_magnetic_atom": 4.5}]}, "structure": {"cell": {"a": 5.289, "b": 11.605, "c": 7.787, "beta": 112.6}, "sites": [["Bi", "4e", 0.0654, 0.0967, 0.1795], ["Mg", "4e", 0.4509, 0.0795, 0.8246], ["Cr", "4e", 0.1905, 0.6486, 0.973], ["O", "4e", 0.1465, 0.1729, 0.6367], ["O", "4e", 0.2375, 0.0251, 0.9835], ["O", "4e", 0.2642, 0.5744, 0.1748], ["O", "4e", 0.295, 0.5681, 0.8282], ["O", "4e", 0.3189, 0.7145, 0.5158]], "relaxed_in": "r²SCAN+U (U = 1 eV on Cr)", "starting_structure": "a calculated one from the Materials Project"}, "ground_state": {"method": "r²SCAN+U", "program": "dft", "energy_above_hull_meV_per_atom": 54}, "notes_on_the_results": {"notes": ["By their coarse meshes of k-points, the list's energies can be several meV off.", "This is the lowest state found from 19 collinear starts. The list's distances and energies, per Cr, are from rougher runs with fewer k-points, on the structure relaxed from parallel spins. With the full k-points, and relaxed only where that promised a gain, the best other state lies 2.0 meV per Cr higher. The list leaves out further states, from +5.7 up.", "The electrons with a U may settle in several states, and this is the lowest that a search found in this cell.", "The ground state's band edges weren't searched for again with spin–orbit coupling, so its gap with that may be too wide.", "In our tests on oxides of tetravalent or pentavalent Cr, so narrow a gap in r²SCAN with a U was typically a quarter of HSE06's. So it may be several times too narrow, though the only one that we could set against measurement was too wide."]}}